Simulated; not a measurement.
{"formula": "Ba2Ti6O13", "space_group": "C2/m", "property": "a calculation that gave no result", "of": {"calculation": "spin-polarised G₀W₀", "settings": {"start": "r²SCAN"}}, "method": {"name": "spin-polarised G₀W₀, for the crystal as relaxed in r²SCAN+U (U = 1.4 eV on Ti)", "program": "VASP 6.6.1"}, "notes": ["The remaining notes are on the crystal's structure and ground state.", "r²SCAN+U can choose the wrong magnetic order, or give one to a crystal that really has none.", "A U can give moments to a compound with one d electron that really has none, as it does the metal SrVO₃, and VO₂, whose ions really pair."], "structure": {"cell": {"a": 15.175, "b": 3.954, "c": 9.088, "beta": 98.41}, "sites": [["Ba", "4i", 0.4492, 0, 0.2246], ["Ti", "4i", 0.1207, 0, 0.0991], ["Ti", "4i", 0.1689, 0, 0.4435], ["Ti", "4i", 0.2471, 0, 0.7787], ["O", "2a", 0, 0, 0], ["O", "4i", 0.0709, 0, 0.301], ["O", "4i", 0.13, 0, 0.6201], ["O", "4i", 0.1696, 0, 0.9201], ["O", "4i", 0.2358, 0, 0.2461], ["O", "4i", 0.2996, 0, 0.57], ["O", "4i", 0.3754, 0, 0.8896]], "relaxed_in": "r²SCAN+U (U = 1.4 eV on Ti)", "starting_structure": "a calculated one from the Materials Project"}, "ground_state": {"method": "r²SCAN+U", "program": "our DFT code", "energy_above_hull_meV_per_atom": 0, "magnetic_order": "antiferromagnetic"}, "notes_on_the_results": {"notes": ["In VASP the d electrons didn't stay in the orbitals that they fill in the ground state."]}, "run_times": {"this_calculation": ["VASP, G₀W₀@r²SCAN quasiparticle energies with ground states in r²SCAN+U and r²SCAN (42 atoms, 1 k-point, 1,392 bands, 100 eV screening cutoff, spin-polarised): 24 min on 16 vCPUs (AMD EPYC)."]}}